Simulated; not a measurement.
{"formula": "Al", "space_group": "Fm-3m", "property": "dilute substitutional solute", "of": {"solute": "Ni"}, "method": {"name": "r²SCAN supercell, relaxed in a fixed cell and corrected for its strain", "program": "dft", "known_error": "In pure non-magnetic metals, plain r²SCAN missed 22 measured heats of solution by 0.13 eV on average and up to 0.5, 32 changes of volume by 0.6 Å³ and up to 3.8, with transition metals' the worst, and 18 bindings with a vacancy by 0.07 eV and up to 0.2, and all three heats at saturation were 0.3 to 0.7 eV too high."}, "notes": ["One atom of Ni took the place of one of Al in a supercell of 48 atoms that repeats every 9.8 Å, and the atoms were relaxed in the fixed cell.", "No site between the atoms was calculated. Each relaxation kept its starting symmetry, so a lower form with less would have been missed. Zero-point motion and the entropy of vibrations are left out."], "caution": "The crystal's structure or ground state is in some doubt; see the notes after the results.", "values": {"replaces": "Al", "heat_of_solution_from_its_element_eV": -0.81, "heat_of_solution_at_saturation_eV": 0.84, "change_of_volume_Å3_per_solute_atom": -9.1}, "structure": {"cell": {"a": 3.993}, "sites": [["Al", "4a", 0, 0, 0]], "relaxed_in": "r²SCAN", "starting_structure": "a measured one from the Crystallography Open Database"}, "ground_state": {"method": "r²SCAN", "program": "dft", "energy_above_hull_meV_per_atom": 0, "magnetic_order": "none"}, "notes_on_the_results": {"notes": ["Its heat of solution is −0.81 eV, counted from ferromagnetic fcc Ni (space group Fm-3m), so dissolving it gives off heat. At saturation the heat is 0.84 eV, with a chemical potential, counted from the element at 0 K, of −1.65 eV for Ni, in equilibrium with solid NiAl₃ from the Materials Project. The higher that is, the less dissolves.", "Relaxing moves the nearest atoms: 12 Al by 0.07 Å inwards on average. By the cell's stress and the host's bulk modulus, each atom of Ni would shrink the crystal by 9.1 Å³, or 57% of a mean atom's volume. For the fixed cell's strain, 0.02 eV has been taken off its energy there. The Ni has next to no moment.", "The remaining notes are on the crystal's structure and ground state.", "Learned potentials relaxed some other structures of this formula and put them higher, and DFT didn't calculate them, so one may still be lower."]}, "run_times": {"this_property": ["Choice of a supercell: 5 s on 16 vCPUs (Intel Xeon).", "r²SCAN single point, 3 runs (1 atom, 10,080 k-points): 21 to 46 s each on 4 vCPUs (Intel Xeon), summing to 1.8 min.", "r²SCAN single point, 2 runs (48 atoms): 20 s (3×3×3 k-mesh, spin-polarised) and 57 s (210 k-points) on 16 vCPUs (AMD EPYC).", "r²SCAN relaxation in a fixed cell, 2 runs (48 atoms, 3×3×3 k-mesh, 4 steps): 10 to 17 s each on 16 vCPUs (AMD EPYC).", "Together these used 36 vCPU-minutes.", "Its runs, timed or not, include those on the perfect crystal, but not any shared ones behind its elements' energies and its competing phases."]}}